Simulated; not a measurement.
{"formula": "ZnSiAs2", "space_group": "I-42d", "property": "phonon spectrum", "method": {"name": "harmonic phonons by finite displacements in r²SCAN", "program": "The DFT code for the forces and phonopy 4.13 for the interpolation, with our own scripts for the force constants and sums", "known_error": "In our tests of r²SCAN on insulators without moments, the highest optical frequency at Γ, without any longitudinal shift, was typically 1.3% from the measured one (91 crystals) and the entropy at 298 K 1.2% (62), with nine in ten within about 6 and 4%, but one soft polar mode was 30% too low."}, "notes": ["The force constants are from frozen waves at 4 distinct wavevectors, on a superlattice that is at least 11 Å across.", "The LO–TO splitting is from Born charges and ε∞ found by perturbation theory with r²SCAN.", "The optical frequencies at Γ are without the shift of the longitudinal modes.", "The sums over the modes are given whether or not the crystal survives to each temperature, and leave out anharmonicity and thermal expansion.", "An instability between the calculated wavevectors could be missed, as could a weak one to a uniform strain.", "The Debye temperature is that of a Debye spectrum with the same mean frequency, and can lie far from the usual one, which rests on the sound waves.", "The dispersion's lines are in the reciprocal axes of the conventional cell, and run from Γ up to the wave that doubles the primitive cell. A point with * is interpolated, which is least sure for the lowest branches, and can make a real mode imaginary. At ζ = 0 the longitudinal modes have their shift for that direction.", "Wavevectors q are in the reciprocal axes of the conventional cell.", "The remaining notes are on the crystal's structure and ground state.", "The gap in r²SCAN is typically 20 to 30% too narrow, by our tests."], "values": {"has_imaginary_modes": false, "highest_frequency_cm-1": 419, "optical_frequencies_at_gamma_cm-1": [81, 81, 113, 115, 135, 135, 200, 202, 205, 205, 225, 232, 232, 240, 242, 375, 375, 378, 396, 396, 396], "highest_longitudinal_frequency_at_gamma_cm-1": 408, "frequencies_at_zone_boundary_cm-1": {"q = (1/2, 1/2, 0)": [66, 66, 71, 71, 83, 83, 122, 122, 174, 174, 210, 210, 222, 222, 229, 229, 239, 239, 385, 385, 390, 390, 402, 402], "q = (0, 0, 1)": [69, 69, 79, 79, 89, 89, 106, 106, 152, 152, 215, 215, 226, 226, 229, 229, 236, 236, 374, 374, 395, 395, 419, 419], "q = (1/2, 0, 1/2)": [74, 76, 85, 95, 97, 114, 127, 130, 151, 151, 180, 198, 214, 220, 234, 238, 239, 242, 372, 373, 381, 392, 393, 411]}, "dispersion_cm-1": {"(ζ, 0, 0)": {"ζ = 0": [0, 0, 0, 81, 81, 113, 115, 135, 136, 200, 202, 205, 209, 225, 232, 236, 240, 242, 375, 375, 378, 396, 396, 408], "ζ = 1/4*": [45, 50, 71, 85, 86, 110, 111, 134, 135, 182, 193, 212, 214, 221, 234, 235, 238, 242, 373, 377, 380, 387, 396, 408], "ζ = 1/2*": [71, 80, 83, 89, 112, 112, 121, 127, 140, 166, 179, 202, 205, 222, 235, 238, 240, 243, 371, 377, 378, 391, 394, 411], "ζ = 3/4*": [73, 80, 82, 89, 94, 100, 111, 114, 156, 160, 190, 207, 210, 227, 234, 236, 236, 242, 375, 380, 385, 386, 411, 416], "ζ = 1": [69, 69, 79, 79, 89, 89, 106, 106, 152, 152, 215, 215, 226, 226, 229, 229, 236, 236, 374, 374, 395, 395, 419, 419]}, "(ζ, ζ, 0)": {"ζ = 0": [0, 0, 0, 81, 81, 113, 115, 135, 136, 200, 202, 205, 209, 225, 232, 236, 240, 242, 375, 375, 378, 396, 396, 408], "ζ = 1/8*": [30, 35, 54, 81, 87, 110, 111, 134, 136, 188, 197, 213, 214, 221, 231, 233, 239, 244, 375, 376, 378, 391, 397, 407], "ζ = 1/4*": [55, 67, 76, 83, 100, 107, 108, 120, 136, 184, 199, 208, 218, 224, 228, 232, 240, 243, 376, 378, 385, 386, 400, 403], "ζ = 3/8*": [70, 70, 73, 78, 87, 94, 108, 132, 144, 193, 196, 208, 222, 223, 231, 234, 235, 241, 381, 382, 387, 394, 397, 403], "ζ = 1/2": [66, 66, 71, 71, 83, 83, 122, 122, 174, 174, 210, 210, 222, 222, 229, 229, 239, 239, 385, 385, 390, 390, 402, 402]}, "(0, 0, ζ)": {"ζ = 0": [0, 0, 0, 81, 81, 113, 115, 135, 135, 200, 202, 205, 205, 225, 232, 232, 240, 248, 375, 375, 392, 396, 396, 396], "ζ = 1/4*": [21, 21, 38, 82, 82, 109, 113, 131, 131, 203, 204, 207, 207, 218, 231, 231, 242, 247, 374, 374, 392, 396, 400, 400], "ζ = 1/2*": [42, 42, 73, 82, 82, 100, 111, 121, 121, 201, 211, 211, 211, 212, 230, 230, 242, 244, 374, 374, 393, 396, 408, 408], "ζ = 3/4*": [60, 60, 80, 80, 89, 92, 112, 112, 124, 179, 214, 214, 220, 220, 229, 229, 239, 240, 374, 374, 394, 395, 416, 416], "ζ = 1": [69, 69, 79, 79, 89, 89, 106, 106, 152, 152, 215, 215, 226, 226, 229, 229, 236, 236, 374, 374, 395, 395, 419, 419]}}, "density_of_states": {"bin_width_cm-1": 25, "percent_of_modes": [0, 1, 7, 13, 10, 5, 3, 8, 10, 17, 0, 0, 0, 0, 2, 17, 6]}, "mean_frequency_cm-1": 215, "mean_frequency_by_element_cm-1": {"Zn": 152, "Si": 341, "As": 184}, "debye_temperature_of_the_mean_frequency_K": 413, "widest_gap_cm-1": 122, "branch_groups": [{"branches": 18, "range_cm-1": [0, 248], "kinetic_energy_percent": {"As": 61, "Zn": 33}}, {"branches": 6, "range_cm-1": [370, 419], "kinetic_energy_percent": {"Si": 82, "As": 18}}], "zero_point_energy_meV_per_atom": 40.1, "vibrational_free_energy_meV_per_atom": {"50 K": 40, "100 K": 36, "200 K": 20, "298 K": -5, "600 K": -126, "1000 K": -344}, "vibrational_entropy_J_per_K_mol_atoms": {"50 K": 2.9, "100 K": 9.4, "200 K": 21.0, "298 K": 29.4, "600 K": 45.9, "1000 K": 58.4}, "isochoric_heat_capacity_J_per_K_mol_atoms": {"50 K": 5.9, "100 K": 13.0, "200 K": 20.0, "298 K": 22.4, "600 K": 24.3, "1000 K": 24.7}, "isochoric_specific_heat_at_298_K_J_per_g_K": 0.368, "mean_on_site_force_constant_N_per_m": {"Zn": 108, "Si": 211, "As": 184}, "rms_displacement_along_one_axis_at_298_K_Å": {"Zn": 0.102, "Si": 0.082, "As": 0.083}, "rms_displacement_along_one_axis_at_0_K_Å": {"Zn": 0.047, "Si": 0.048, "As": 0.04}, "rms_displacement_by_axis_at_298_K_Å": {"Zn": {"c": 0.103, "perpendicular to c": 0.101}, "Si": {"c": 0.081, "perpendicular to c": 0.083}, "As": {"c": 0.084, "perpendicular to c": 0.083}}}, "measured": ["Measured: Debye temperature 347 K (calorimetric, specific heat).", "Measured: Debye temperature 346.6 K (chalcopyrite, calorimetric, extrapolated to 0 K, heat capacity).", "Measured: standard entropy 133.9 J/(mol K).", "Measured: standard entropy 129 J/(mol K) (298 K, integrated from measured Cp, low-temperature calorimetry).", "Measured: standard entropy 129 J/(mol K), or 32.26 J/(K·mol of atoms) (298 K, integrated from measured Cp, low-temperature calorimetry)."], "structure": {"cell": {"a": 5.606, "c": 10.926}, "sites": [["Zn", "4a", 0, 0, 0], ["Si", "4b", 0, 0, 0.5], ["As", "8d", 0.2628, 0.25, 0.125]], "relaxed_in": "r²SCAN", "starting_structure": "a calculated one from the Materials Project"}, "ground_state": {"method": "r²SCAN", "program": "dft", "energy_above_hull_meV_per_atom": 0, "magnetic_order": "none"}, "notes_on_the_results": {"notes": ["The zone's boundary is listed only where a wave doubles the cell. The softest mode there has 49% of its kinetic energy on As and 47% on Zn. Zn moves furthest."]}, "run_times": {"this_property": ["r²SCAN single point, 9 runs (8 atoms, 128 k-points): 15 to 30 s each on 4 vCPUs, summing to 3.8 min.", "r²SCAN single point, 23 runs (16 atoms, 64 k-points): 14 to 21 s each on 16 vCPUs (AMD EPYC), summing to 6.6 min.", "r²SCAN DFPT permittivity and Born charges with their ground state (8 atoms, 147 k-points, 9×9×9 k-mesh for the density and further k-points of its own for the field's response): 24 s on 16 vCPUs (AMD EPYC).", "phonopy, phonon spectrum and thermal properties from given force constants (8 atoms): 3 s on 4 vCPUs (AMD EPYC).", "phonopy, phonon density of states from given force constants (8 atoms): 2 s on 4 vCPUs (AMD EPYC).", "phonopy, phonon dispersion from given force constants (8 atoms): 2 s on 4 vCPUs (AMD EPYC).", "Together these used 2.1 vCPU-hours."]}}